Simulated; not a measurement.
{"formula": "Ti3NbIn2", "space_group": "Cmmm", "property": "magnetic ground state among collinear orders", "method": {"name": "r²SCAN", "program": "dft", "known_error": "On metals with no moment on V to Ni or in an f shell in our tests, it told rightly whether a magnet has a net moment or is an antiferromagnet in 4 of 7, gave moments to 7 of 18 that have no magnetic order, and made weak magnets' moments several times too large. Its competing phases and elements may have used any of our builds. Put on one zero, their energies agreed within 0.13 meV per atom in nine of ten, but about one magnetic run in fifty ended in another state."}, "values": {"magnetic_order": "none", "kind_of_order_is_decided_in_this_method": true, "net_moment_μB_per_formula_unit": 0.0}, "structure": {"cell": {"a": 4.775, "b": 14.193, "c": 6.52}, "sites": [["Ti", "4k", 0, 0, 0.2409], ["Ti", "8n", 0, 0.3261, 0.2298], ["Nb", "4i", 0, 0.1626, 0], ["In", "2b", 0.5, 0, 0], ["In", "2c", 0.5, 0, 0.5], ["In", "4j", 0, 0.164, 0.5]], "relaxed_in": "r²SCAN", "starting_structure": "a calculated one from the Alexandria database"}, "ground_state": {"method": "r²SCAN", "program": "dft", "energy_above_hull_meV_per_atom": 0}, "notes_on_the_results": {"notes": ["No lower state came from starting with parallel or opposed spins."]}}